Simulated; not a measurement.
{"formula": "Cs2Li2HfS4", "space_group": "C2/m", "property": "relaxed structure and formation energy", "method": {"name": "r²SCAN", "program": "dft", "known_error": "On compounds other than oxides and halides in our tests, it missed measured formation enthalpies by 0.06 eV per atom and volumes by 1.6% on average. Its competing phases and elements may have used any of our builds. Put on one zero, their energies agreed within 0.13 meV per atom in nine of ten, but about one magnetic run in fifty ended in another state."}, "notes": ["A learned potential took the relaxation's first steps, and DFT finished it. No distortion of lower symmetry was looked for, except any that an order of spins or orbitals brings, so the crystal may be unstable against one.", "The values with spin–orbit coupling rest on a further run, with no atom moved. All the others leave it out.", "The hull is built from a list of measured and predicted phases of these elements, in the same method. Most of those were relaxed by a learned potential and then loosely by DFT, which in a few left the potential's cell as it was.", "In our tests the cohesive energies of 22 transition metals missed by 0.4 eV per atom on average, and a compound carries its elements' errors in proportion.", "A label such as S1 counts that element's sites, in the structure's order.", "The formation energy is relative to bcc Cs, bcc Li, hcp Hf and orthorhombic S₈.", "Our list of phases has no other structure of this formula, so none was compared.", "The gap in r²SCAN is typically 20 to 30% too narrow, by our tests."], "structure": {"cell": {"a": 14.686, "b": 3.948, "c": 7.915, "beta": 108.16}, "sites": [["Cs", "4i", 0.1399, 0, 0.5615], ["Li", "4i", 0.3212, 0, 0.0189], ["Hf", "2a", 0, 0, 0], ["S", "4i", 0.1817, 0, 0.1442], ["S", "4i", 0.4841, 0, 0.2076]], "relaxed_in": "r²SCAN", "before_relaxation": {"source": "a calculated one from the Alexandria database", "space_group": "C2/m", "cell": {"a": 14.761, "b": 3.97, "c": 7.96, "beta": 108.27}, "sites": [["Cs", "4i", 0.1396, 0, 0.5631], ["Li", "4i", 0.3214, 0, 0.0192], ["Hf", "2a", 0, 0, 0], ["S", "4i", 0.1817, 0, 0.1451], ["S", "4i", 0.4846, 0, 0.2069]]}}, "values": {"formation_energy_eV_per_atom": -1.65, "energy_above_hull_meV_per_atom": 34, "cohesive_energy_eV_per_atom": 4.17, "band_gap_eV": 1.9, "gap_is_direct": true, "least_direct_gap_eV": 1.9, "density_g_per_cm3": 4.47, "volume_Å3_per_atom": 24.23, "magnetic_order": "none", "formation_energy_with_spin_orbit_eV_per_atom": -1.649, "band_gap_with_spin_orbit_eV": 1.89, "least_direct_gap_with_spin_orbit_eV": 1.89, "dimensions_of_bonding": 3, "is_polar": false, "nearest_neighbours_Å": {"Li–S": 2.35, "Hf–S": 2.55, "Cs–S": 3.52}, "neighbours": {"Cs": "7 S at 3.52 to 3.60 Å", "Li": "4 S (2 at 2.35, 1 at 2.39 and 1 at 2.54 Å) [LiS₄ tetrahedron, angles 101 to 122°]", "Hf": "6 S (2 at 2.55 and 4 at 2.63 Å) [HfS₆ octahedron, angles 82 to 98°]", "S1": "3 Li (2 at 2.35 and 1 at 2.54 Å), 1 Hf at 2.55 Å and 3 Cs (2 at 3.52 and 1 at 3.54 Å)", "S2": "1 Li at 2.39 Å, 2 Hf at 2.63 Å and 4 Cs (2 at 3.55 and 2 at 3.60 Å)"}, "shortest_distances_of_other_pairs_Å": {"Li–Li": 2.82, "Li–Hf": 3.33, "Cs–Li": 3.75, "Cs–Cs": 3.92, "Hf–Hf": 3.95}, "lowest_mixture_of_other_formulas": [{"formula": "Cs2HfS3", "space_group": "Cmcm", "share_of_atoms": 0.667, "formation_energy_eV_per_atom": -1.77, "structure_is_by_analogy": true}, {"formula": "Li2S", "space_group": "Fm-3m", "share_of_atoms": 0.333, "formation_energy_eV_per_atom": -1.511, "structure_is_from": "the Materials Project"}], "energy_above_that_mixture_meV_per_atom": 34}, "notes_on_the_results": {"notes": ["Through its 4 S, Li shares edges with 2 Li and 2 Hf, and corners with 2 Li (Li–S–Li 114°) and 1 Hf. Through its 6 S, Hf shares edges with 4 Li and 2 Hf, and corners with 2 Li. That count leaves out Cs.", "No moments survive from a start with parallel spins.", "The band gap is direct, at Γ. The conduction bands are as low at the zone-boundary point k = (1, 0, 0), to within 0.01 eV. Here k is in the reciprocal axes of the conventional cell."]}, "run_times": {"relaxation_and_ground_state": ["The learned potential PET-MAD, first guess at the structure, which DFT may not use (9 atoms): 11 s on 4 vCPUs (Intel Xeon).", "r²SCAN single point, 3 runs (9 atoms): from 8 s (36 k-points) to 19 s (200 k-points) on 4 vCPUs (Intel Xeon), summing to 46 s.", "r²SCAN relaxation (9 atoms, 48 k-points, 4 steps): 14 s on 4 vCPUs (Intel Xeon).", "r²SCAN single point with band energies, 2 runs (9 atoms, 48 k-points): 12 s (bands at 21 k-points) and 20 s (bands at 86 k-points) on 4 vCPUs (Intel Xeon).", "r²SCAN+SOC single point with band energies (9 atoms, 36 k-points, bands at 9 k-points): 6 s on 16 vCPUs (Intel Xeon).", "Together these used 8.5 vCPU-minutes."]}}